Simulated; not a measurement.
{"formula": "C6H4KNO3", "space_group": "P2_1/c", "property": "band gap", "method": {"name": "HSE06, without phonons or spin–orbit coupling, but for the values that name the coupling", "program": "dft", "known_error": "In our tests on 150 semiconductors to which it gave 1 to 4 eV, HSE06 missed the measured gap by 0.3 eV on average, and was up to about 1 eV too narrow in ionic ones."}, "notes": ["HSE06's band edges were sought on its k-mesh, at points where the ground state's bands lie at or near their edges, and where its own levels pointed to a narrower gap. So a place that symmetry doesn't fix is usually taken from those bands, and is only rough.", "Coordinates of k are in the reciprocal axes of the conventional cell."], "values": {"band_gap_eV": 2.63, "gap_type": "indirect", "valence_top_at": "near k = (0.21, 0, −0.23)", "conduction_bottom_at": "near k = (0.48, 0, −0.61)", "least_direct_gap_eV": 2.69, "least_direct_gap_at": "near k = (0.29, 0, −0.29)", "band_gap_with_spin_orbit_eV": 2.63}, "structure": {"cell": {"a": 3.586, "b": 23.703, "c": 8.037, "beta": 110.19}, "sites": [["K", "4e", 0.1628, 0.0257, 0.2072], ["C", "4e", 0.0826, 0.7121, 0.7157], ["C", "4e", 0.1115, 0.6729, 0.8447], ["C", "4e", 0.0842, 0.1205, 0.6986], ["C", "4e", 0.1382, 0.1989, 0.9619], ["C", "4e", 0.3042, 0.1046, 0.8808], ["C", "4e", 0.3211, 0.1478, 0.008], ["O", "4e", 0.1675, 0.5961, 0.0963], ["O", "4e", 0.2827, 0.0424, 0.5811], ["O", "4e", 0.4631, 0.0567, 0.9311], ["N", "4e", 0.0649, 0.0847, 0.5569], ["H", "4e", 0.2263, 0.7528, 0.7496], ["H", "4e", 0.1614, 0.23, 0.0639], ["H", "4e", 0.2768, 0.6816, 0.9829], ["H", "4e", 0.4932, 0.1384, 0.1451]], "relaxed_in": "r²SCAN+rVV10", "starting_structure": "a measured one from the Crystallography Open Database"}, "ground_state": {"method": "r²SCAN+rVV10", "program": "dft", "energy_above_hull_meV_per_atom": 417, "band_gap_eV": 1.92, "magnetic_order": "none"}, "notes_on_the_results": {"notes": ["Spin–orbit coupling doesn't change the gap in r²SCAN on this structure, and so is taken not to change HSE06's."]}, "run_times": {"this_property": ["HSE06 single point with band energies (60 atoms, 21 k-points, bands at 10 k-points): 42 s on 32 vCPUs (AMD EPYC).", "r²SCAN single point, 2 runs (60 atoms): 11 s (21 k-points) and 22 s (64 k-points) on 16 vCPUs (AMD EPYC).", "r²SCAN single point with band energies, 2 runs (60 atoms, 21 k-points): 15 s (bands at 33 k-points) and 36 s (bands at 84 k-points) on 16 vCPUs (AMD EPYC).", "r²SCAN+SOC single point with band energies (60 atoms, 21 k-points, with a search for the band edges over many further k-points): 34 s on 16 vCPUs (AMD EPYC).", "Together these used 54 vCPU-minutes.", "Of these, the runs added for a study of the band edges with spin–orbit coupling (methods run: r²SCAN, r²SCAN+SOC) used 31 vCPU-minutes.", "A calculation may also rest on runs that weren't added for it."]}}